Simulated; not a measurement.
{"formula": "Pb8Fe3F24", "space_group": "P-1", "property": "Bader charges", "method": {"name": "r²SCAN+U (U = 2.5 eV on Fe), with Bader's analysis of the density", "program": "our DFT code", "known_error": "In our tests on over 100 crystals, our DFT code's and VASP's mean charges of an element differed by 0.01 e in the median, and by about 0.3 e at most, in perchlorates, where our DFT code's match a calculation with all the electrons."}, "notes": ["Sites are numbered by element in the order of the structure's list, and are given only where an element's atoms differ by 0.05 e or more.", "A Bader charge is not an oxidation state: in a salt it's usually smaller, and in an alloy it also counts how the atoms share the space.", "Our own script averages the atoms' charges, and gives any maximum of the density on a bond between two like atoms of a non-metal or metalloid to those atoms.", "The values leave out spin–orbit coupling.", "The remaining notes are on the crystal's structure and ground state.", "In our tests on five chlorides and bromides, the gap in r²SCAN with a U was up to 1.5 eV too narrow. We have tested no fluoride, whose gap may be several eV too narrow.", "r²SCAN+U can choose the wrong magnetic order, or give one to a crystal that really has none."], "caution": "The crystal's structure or ground state is in some doubt; see the notes after the results.", "structure": {"cell": {"a": 5.61, "b": 9.4, "c": 10.405, "alpha": 74.82, "beta": 74.87, "gamma": 89.54}, "sites": [["Pb", "2i", 0.0882, 0.4359, 0.827], ["Pb", "2i", 0.1767, 0.8983, 0.6444], ["Pb", "2i", 0.2677, 0.3596, 0.4481], ["Pb", "2i", 0.3557, 0.829, 0.2608], ["Fe", "1a", 0, 0, 0], ["Fe", "2i", 0.4534, 0.2516, 0.0927], ["F", "2i", 0.0215, 0.875, 0.4498], ["F", "2i", 0.0367, 0.1402, 0.8165], ["F", "2i", 0.078, 0.6152, 0.3687], ["F", "2i", 0.109, 0.6423, 0.6422], ["F", "2i", 0.1709, 0.3695, 0.0852], ["F", "2i", 0.2677, 0.8751, 0.8991], ["F", "2i", 0.3009, 0.1076, 0.0285], ["F", "2i", 0.2925, 0.1374, 0.2821], ["F", "2i", 0.3984, 0.6241, 0.8247], ["F", "2i", 0.3833, 0.6573, 0.1], ["F", "2i", 0.4271, 0.391, 0.6428], ["F", "2i", 0.4851, 0.1325, 0.5437]], "relaxed_in": "r²SCAN+U (U = 2.5 eV on Fe)", "starting_structure": "a measured one from the Crystallography Open Database"}, "values": {"mean_charges_e": {"Pb": 1.63, "Fe": 1.96, "F": -0.79}, "charges_of_unlike_sites_e": {"Fe1": 1.61, "Fe2": 2.13}, "mean_basin_volumes_Å3": {"Pb": 20.4, "Fe": 8.0, "F": 13.4}}, "ground_state": {"method": "r²SCAN+U", "program": "our DFT code", "energy_above_hull_meV_per_atom": 0, "magnetic_order": "ferrimagnetic", "kind_of_order_is_decided_in_this_method": false}, "notes_on_the_results": {"notes": ["The remaining notes are on the crystal's structure and ground state.", "The magnetic order is undecided, since the lowest states are too close to rank with confidence."]}, "run_times": {"this_property": ["Our DFT code, r²SCAN+U single point with Bader charges (35 atoms, 96 k-points, spin-polarised): 2.8 min on 16 vCPUs (AMD EPYC)."]}}